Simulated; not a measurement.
{"formula": "Co2TaAl", "space_group": "Fm-3m", "property": "surface energy and work function", "of": {"face": "(1 1 0)", "termination": "Co2TaAl, with Co2TaAl at 2.09 Å beneath it as cut"}, "method": {"name": "r²SCAN on a slab", "program": "dft", "known_error": "In our r²SCAN tests on four faces of Fe and Ni, work functions were 0.25 to 1.0 eV too low, and Fe's mean surface energy matched measurement; other magnets' are untested."}, "notes": ["The slab was started in the crystal's magnetic order, and no other was tried at the face.", "The surface stress is rough: in our test on one face of a metal, it went from 0.8 to 1.9 N/m with the mesh and the thickness.", "The moments are sizes, for each element's outermost atoms, however deep those lie. Each is within a sphere whose radius is about 0.4 of its atom's shortest bond, so a change in that bond at the face changes the value by that alone.", "The cut breaks 16.1 Co–Al (2.56 Å), 16.1 Co–Co (2.96 Å), 16.1 Co–Ta (2.56 Å) and 16.1 Ta–Al (2.96 Å) bonds per nm², for the two new faces together.", "The slab is bare and stoichiometric. A learned potential (PET-OMat) chose its cut and starting positions, from which r²SCAN relaxed it. A reconstruction may have been missed, and no other thickness was tried.", "The values leave out spin–orbit coupling.", "The remaining notes are on the crystal's structure and ground state.", "r²SCAN can give a metal moments that are too large, or that the real one lacks, and can choose the wrong order."], "values": {"surface_energy_J_per_m2": 2.77, "work_function_eV": 4.63, "tensile_surface_stress_averaged_over_directions_N_per_m": 3.6, "outer_atoms_move_out_from_slab_middle_A": {"Co": -0.13, "Ta": -0.01, "Al": 0.05}, "moment_within_spheres_of_topmost_atoms_μB": {"Co": 0.9}, "their_moment_within_spheres_in_the_crystal_μB": {"Co": 1.18}}, "structure": {"cell": {"a": 5.921}, "sites": [["Co", "8c", 0.25, 0.25, 0.25], ["Ta", "4a", 0, 0, 0], ["Al", "4b", 0.5, 0.5, 0.5]], "relaxed_in": "r²SCAN", "starting_structure": "a calculated one from the Materials Project", "slab": {"atoms": 20, "thickness_A": 10.5, "surface_cell": {"a": 4.19, "b": 5.92, "gamma": 90.0}}}, "ground_state": {"method": "r²SCAN", "program": "dft", "energy_above_hull_meV_per_atom": 0, "magnetic_order": "ferromagnetic"}, "run_times": {"this_property": ["The learned potential PET-OMat, first guess at the structure, which DFT may not use (4 atoms): 9 s on 4 vCPUs (Intel Xeon).", "The learned potential PET-OMat, screening and relaxations of candidate slabs, 3 runs (at most 96 atoms): from 21 s (1 face) to 75 s (7 faces) on 16 vCPUs (AMD EPYC), summing to 2.0 min.", "r²SCAN relaxation in a fixed cell (20 atoms, 63 k-points, spin-polarised, cell with vacuum, 5 steps): 69 s on 4 vCPUs (Intel Xeon 6975P-C).", "r²SCAN relaxation in a fixed cell, 4 runs (spin-polarised, cell with vacuum): from 24 s (12 atoms, 81 k-points, 6 steps) to 80 s (32 atoms, 49 k-points, 5 steps) on 16 vCPUs (AMD EPYC), summing to 3.1 min.", "r²SCAN single point, 5 runs (spin-polarised): from 43 s (4 atoms, 3,211 k-points) to 3.7 min (8 atoms, 1,976 k-points) on 4 vCPUs, summing to 8.7 min.", "r²SCAN single point, 5 runs (spin-polarised): from 24 s (8 atoms, 2,200 k-points) to 2.5 min (32 atoms, 100 k-points, cell with vacuum) on 16 vCPUs (AMD EPYC), summing to 4.8 min.", "Together these used 3.3 vCPU-hours.", "These runs were for 5 cuts of its faces together."]}}